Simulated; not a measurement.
{"formula": "ZnV2O6", "space_group": "P-1", "property": "band gap under pressure", "method": {"name": "r²SCAN, from cells of slightly less and more volume with the shape and atoms relaxed, at 0 K", "program": "dft", "known_error": "In our tests of r²SCAN on nine mostly stiff crystals without moments, the gap's dE/d ln V was on average 1.0 eV from the measured one and its dE/dP 7 meV per GPa, though a soft crystal's error per GPa can be many times that."}, "notes": ["The remaining notes are on the crystal's structure and ground state.", "In our tests on thirteen oxides of pentavalent V, the gap in r²SCAN was from 13% narrower than the measured one to 30% wider, and more often wider."], "caution": "Some of these results are doubtful; see the notes after them.", "values": {"gap_slope_with_pressure_meV_per_GPa": 5.6, "gap_slope_with_log_volume_eV": -0.51, "least_direct_gap_slope_with_log_volume_eV": 1.71, "hydrostatic_bulk_modulus_GPa": 90.0}, "measured": ["Measured on ZnV2O6 (monoclinic ambient phase, C2/m): bulk modulus 129 GPa (300 K, high-pressure synchrotron powder XRD)."], "structure": {"cell": {"a": 4.829, "b": 7.187, "c": 8.883, "alpha": 102.28, "beta": 90.15, "gamma": 93.1}, "sites": [["Zn", "1a", 0, 0, 0], ["Zn", "2i", 0.0208, 0.023, 0.6688], ["V", "2i", 0.1233, 0.5836, 0.7632], ["V", "2i", 0.4552, 0.7126, 0.1064], ["V", "2i", 0.4575, 0.7132, 0.471], ["O", "2i", 0.1074, 0.8222, 0.8003], ["O", "2i", 0.1687, 0.8431, 0.1407], ["O", "2i", 0.1714, 0.8452, 0.4821], ["O", "2i", 0.1936, 0.521, 0.2534], ["O", "2i", 0.3018, 0.5286, 0.9228], ["O", "2i", 0.301, 0.5264, 0.5856], ["O", "2i", 0.3459, 0.1666, 0.3936], ["O", "2i", 0.3493, 0.1651, 0.9878], ["O", "2i", 0.3722, 0.2205, 0.7013]], "relaxed_in": "r²SCAN", "starting_structure": "a calculated one from the Open Quantum Materials Database"}, "ground_state": {"method": "r²SCAN", "program": "dft", "energy_above_hull_meV_per_atom": 10, "band_gap_eV": 2.46, "magnetic_order": "none"}, "notes_on_the_results": {"notes": ["With 2% less and more volume (steps of 0.02 in ln V), and the shape and atoms relaxed, the pressure changes by +1.95 and −1.65 GPa, which is a bulk modulus of 90.0 GPa. Each 1% of volume changes a by 0.36%, b by 0.25% and c by 0.37%, and the angles too.", "The r²SCAN gap changes by +14 meV when squeezed and by −6 meV when stretched, so dE/d ln V is −0.51 eV and dE/dP is 5.6 meV per GPa. The two sides differ, so that slope is rough.", "The least direct gap changes by −36 meV when squeezed and by +33 meV when stretched, so its dE/d ln V is 1.71 eV and its dE/dP is −19.0 meV per GPa.", "A slope of under 1 eV in the volume is within the method's error, so even its sign is unsure."]}, "run_times": {"this_property": ["r²SCAN relaxation in a fixed cell, 9 runs (27 atoms, 160 k-points): from 28 s (2 steps) to 62 s (6 steps) on 16 vCPUs (AMD EPYC), summing to 7.1 min.", "r²SCAN single point with band energies, 3 runs (27 atoms, 36 k-points, bands at 83 k-points): 10 to 15 s each on 16 vCPUs (AMD EPYC), summing to 37 s.", "Together these used 2.0 vCPU-hours."]}}